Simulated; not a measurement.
{"formula": "MgHgS2", "space_group": "Cm", "property": "lattice thermal conductivity", "of": {"temperature_K": 600}, "method": {"name": "the phonons' Boltzmann equation with three-phonon, four-phonon and isotope scattering, and wave-like tunnelling between branches, on forces from r²SCAN", "program": "The DFT code, phono3py 4.13 and FourPhonon 1.3, with our own scripts for the force constants", "known_error": "In our tests near 300 K, some in PBEsol, crystals that were too anharmonic for this method or had imaginary modes came out at 0.3 to 4 times the measured value."}, "notes": ["Mg and Hg are ordered here on sites with like surroundings, over which a real sample may mix them at random. The conductivity is the ordered model's. Scattering by disorder is left out, so the disordered alloy's may be several times lower, above all where it mixes unlike masses.", "An element's sites are numbered in the order in which the structure lists them.", "Wavevectors q are in the reciprocal axes of the conventional cell.", "The values leave out spin–orbit coupling.", "The remaining notes are on the crystal's structure and ground state.", "The gap in r²SCAN is typically 20 to 30% too narrow, by our tests."], "caution": "Some of these results are doubtful; see the notes after them.", "values": {"conductivity_W_per_m_K": null}, "structure": {"cell": {"a": 13.597, "b": 4.113, "c": 7.047, "beta": 100.27}, "sites": [["Mg", "2a", 0, 0, 0], ["Mg", "2a", 0.2533, 0, 0.7495], ["Hg", "2a", 0.5029, 0, 0.5053], ["Hg", "2a", 0.7493, 0, 0.2364], ["S", "2a", 0.0709, 0, 0.7035], ["S", "2a", 0.3114, 0, 0.4403], ["S", "2a", 0.5571, 0, 0.1745], ["S", "2a", 0.8171, 0, 0.9194]], "relaxed_in": "r²SCAN", "starting_structure": "a calculated one from the Alexandria database"}, "ground_state": {"method": "r²SCAN", "program": "dft", "energy_above_hull_meV_per_atom": 36, "magnetic_order": "none"}, "notes_on_the_results": {"notes": ["The conductivity isn't settled, since in displacements as large as thermal motion's at 600 K the cubic forces are 35.1% of the harmonic ones, and we trust force constants of the lattice at rest only up to 30%. The fitted force constants give no imaginary phonon.", "Its phonons' widths are on average 10.1% of their frequencies, where we trust this perturbation theory only up to 8%. Without four-phonon scattering, whose calculated rates are unsure once they are so high, the mean width would be 6.0%. The solution itself came to 0.73 W/(m K), as a mean over directions. That and the figures below may be far off, and count as no values. In our tests, crystals that were too anharmonic mostly came out at 0.4 to 0.9 times their measured conductivities, but CuI at 4 times. The force constants were fitted to the forces in 178 randomly displaced supercells, with Born charges found by perturbation theory with r²SCAN.", "By direction, the solution came to 0.55 W/(m K) along a, 1.13 along b and 0.49 along c.", "The heat capacity is 1.67 MJ/(m³ K). In displacements as large as classical thermal motion's, the cubic forces are 35% of the harmonic ones. The strongest bonds set that figure, which says little of a loosely held atom. Over all the modes, most of which carry little heat, the phonons' widths are on average 10.1% of their frequencies, and would be 6.0% without four-phonon scattering. Four-phonon collisions make 40% of the scattering of those that carry the heat.", "Half of the heat is carried by phonons below 82 cm⁻¹, and nine tenths below 176, in a spectrum that reaches 386 and whose widest gap runs from 287 to 315. Half is carried by free paths of over 3.1 nm, in modes that hold 2.4% of the heat capacity. Half is carried by phonons that are faster than 1.9 km/s, and half by those that live longer than 1.3 ps. These medians follow whichever modes still carry the heat, so more scattering can raise them. Those figures are of the mean over directions. In the worst one, half of the heat is carried by modes that hold 0.20% of the heat capacity, and the carriers' velocities have a median component that way of 1.2 km/s, and their lifetimes a median of 4.4 ps. In the best, those are 2.2%, 2.1 km/s and 1.1 ps.", "By frequency, in steps of 50 cm⁻¹ from zero, the shares of the heat are 43, 17, 27, 5, 2 and 2%, with 5% above 300. By branch, counted from the lowest at each wavevector, the first 6 carry 15, 16, 4, 4, 4 and 2%, and the other 18 together 55%.", "These are the 8 modes with the largest shares of the heat on this mesh of 1,350 wavevectors, each with its number of equivalent wavevectors, its frequency, speed and lifetime, and their joint share: branch 2 at q = (0, 1/15, 0), ×2, 13 cm⁻¹, 2.3 km/s, 41 ps, 2.7%; branch 2 at q = (0, 0, 1/9), ×2, 11 cm⁻¹, 1.8 km/s, 48 ps, 1.9%; branch 1 at q = (0, 0, 1/9), ×2, 9 cm⁻¹, 1.8 km/s, 45 ps, 1.7%; branch 2 at q = (1/5, 0, 0), ×2, 8 cm⁻¹, 1.7 km/s, 56 ps, 1.7%; branch 2 at q = (0, 1/15, 1/9), ×4, 14 cm⁻¹, 2.6 km/s, 12 ps, 1.6%; branch 1 at q = (1/5, 1/15, 0), ×4, 6 cm⁻¹, 2.0 km/s, 19 ps, 1.5%; branch 1 at q = (1/5, 0, 0), ×2, 6 cm⁻¹, 1.3 km/s, 69 ps, 1.2%; branch 2 at q = (1/5, 0, −1/9), ×2, 13 cm⁻¹, 2.7 km/s, 14 ps, 1.1%. The modes nearest Γ also stand for the longer waves that the mesh misses, so their shares, and those of the lowest frequencies, depend on the mesh. The four-phonon rates are sampled at random, so the lifetime and share of a mode that is scattered mostly that way can be far off.", "It would be 67% higher without four-phonon scattering, the same with one isotope of each element, and 1% lower by relaxation times, which treat every collision as resisting the flow. Tunnelling between modes gives 31% of it, or 0.22 W/(m K), which is left out of the shares of the heat above. Our own correction for the longest sound waves, which phono3py's mesh samples poorly, gives 6% of the conductivity. In grains of 100 nm, whose walls scatter every phonon, it is 0.67 W/(m K), or 92% as much. That includes 0.22 W/(m K) of tunnelling, which was calculated again with the walls' scattering added to the modes' widths. Of the heat in those grains, tunnelling aside, half is carried below 94 cm⁻¹ and nine tenths below 195, and the lowest three branches carry 28%. With tunnelling, the conductivity within such a grain is 0.50 W/(m K) along a, 1.07 along b and 0.44 along c. Tunnelling isn't calculated again for the mean values without four-phonon scattering and with one isotope of each element, but is held at 0.22 W/(m K).", "By the fitted force constants, the lowest optical mode at Γ is 24 cm⁻¹, moving the atoms mostly along b, with 93% of its kinetic energy on Hg (47% on Hg1 and 47% on Hg2); and the lowest mode of the waves that double the cell, at the zone-boundary point q = (1, 0, 0), is 22 cm⁻¹, moving the atoms mostly along b, with 92% of its kinetic energy on Hg (86% on Hg1). Under 40 cm⁻¹ the fit can be off by tens of cm⁻¹, and can hide a weak instability. A mode can be low because its atoms are heavy, so these shares needn't show which atom is held most loosely.", "At 600 K its phonons are strongly damped. Heat then also shifts their frequencies, which is left out, and can change the value by a third or more.", "A separate calculation of its harmonic spectrum, by frozen waves, found no imaginary mode at its own wavevectors."]}, "run_times": {"this_property": ["Drawing of randomly displaced supercells: 1 s on 4 vCPUs (AMD EPYC).", "r²SCAN single point, 96 runs: from 8 s (32 atoms, 12 k-points) to 28 s (40 atoms, 3×3×3 k-mesh) on 16 vCPUs (AMD EPYC), summing to 18 min.", "r²SCAN single point, 86 runs: from 11 s (24 atoms, 2×2×2 k-mesh) to 28 s (40 atoms, 6 k-points) on 4 vCPUs (AMD EPYC), summing to 26 min.", "r²SCAN DFPT permittivity and Born charges with their ground state (8 atoms, 128 k-points, further k-points of its own for the field's response): 52 s on 16 vCPUs (AMD EPYC).", "phono3py and FourPhonon, phonon Boltzmann transport with three-phonon scattering and randomly sampled four-phonon processes, after a fit of force constants to given forces (8 atoms, 1,350 three-phonon q-points): 5.2 min on 16 vCPUs (AMD EPYC).", "Together these used 8.1 vCPU-hours."]}}